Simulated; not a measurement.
{"title": "On bare CuO(111), Al(CH₃)₃ converts the oxide: one Cu atom leaves with CH₃ ligands, and the rest of the reagent stays", "sort": "conversion", "process": "A model of a step in thermal atomic layer etching. Materials and reagents are varied systematically, so this pair needn't be a known or workable etch.", "surface": "bare CuO(111). The reacting atom is one of the top Cu atoms, chosen for its low coordination. It starts with 3 O as neighbours.", "notation": "Each energy is that of its equation's right side less the left, so it's negative where energy is released. What isn't in square brackets is a gas.", "series": [{"series": "On oxides, Al(CH₃)₃ converts the oxide: a metal atom leaves with CH₃ ligands, and the rest of the reagent stays", "what_changes": "the surface", "here": "bare CuO(111)"}, {"series": "On bare CuO(111), a reagent converts the oxide: one Cu atom leaves with CH₃ ligands, and the rest of the reagent stays", "what_changes": "the reagent", "here": "Al(CH₃)₃"}, {"series": "On bare CuO(111), M(CH₃)₃ converts the oxide: one Cu atom leaves with CH₃ ligands, and the rest of the reagent stays", "what_changes": "the central atom M", "here": "Al"}], "method": {"slab": "The slab was cut from the crystal, at r²SCAN+rVV10's lattice, as a stoichiometric and nonpolar one whose ending the learned potential PET-MAD chose. Both its sides were relaxed in r²SCAN+rVV10 before its lowest atoms were held. Its ions start in high spin, in an antiferromagnetic order. The searches for lower electronic states keep that order, and no Hubbard U is used. For this record DFT relaxed all but the 32 held atoms of the slab's 128 (Cu₆₄O₆₄), in a periodic cell of 11.49 by 12.90 Å at 111° (1.39 nm²) that is 27.5 Å high.", "dft": "Plane-wave PAW DFT in our DFT code, with a cutoff of 570 eV (around which the plane waves fade out), a 2×2 mesh of k-points shifted from Γ by 0.5 and 0.5 of a step, Gaussian smearing of 0.02 eV and a dipole correction. Each gas is one molecule in a box, at the same cutoff. Structures were converged on r²SCAN+rVV10's own forces, to 0.03 eV/Å unless a doubt says otherwise, by our optimiser, in which a learned potential only chooses the next point. Each energy is then a single point with a search for lower electronic states, magnetic ones included. The values in HSE06-D3(BJ), rev-vdW-DF2 and RPBE are such single points on r²SCAN+rVV10's structures, and not those methods' own minima or saddles. RPBE has no dispersion term, so can put a state that dispersion binds, as it does a large adsorbed molecule, far too high.", "search": "Each changed surface was searched with the potential PET-MAD-S 1.6, learned from r²SCAN without spin, with D3(BJ) added, in 480 relaxations from random starts, short hot dynamics, ligands placed anew and hops of anions. The lowest forms were then annealed and ranked again by a second learned potential, for further starts. Only forms in which every ligand is whole and bonded to some metal atom or the new centre, and no other metal atom has moved by over 1.6 Å, were counted. Those counts include a deeper search, from new starts and with more moves of anions, for the surface with 1 Al in place of its Cu atom, and 1 CH₃ adsorbed. Molecules' shapes and spins were searched with the learned potential OrbMol-v2. DFT relaxed the lowest one or few of each, and its own lowest is given. A lower form may exist."}, "known_errors": ["This sort of step hasn't been checked against measurements on surfaces.", "A search with twice the effort and another seed led DFT to a form of one of the changed surfaces over 0.1 eV lower in 11 of 46 repeated cases (by up to 1.33 eV). Those repeats were made without any deeper search. On halides, slabs with 1.5 to 2.1 times the atoms changed 12 cases' energies by 0.076 eV on average (2.1% of their mean size), and by at most 0.22. VASP, on the same structures and where it found the same total moments, changed 26 cases' energies by 0.035 eV on average (1.3% of their mean size), and by at most 0.18. A finer k-mesh changed 24 cases' energies by 0.007 eV on average (0.2% of their mean size), and by at most 0.08.", "With two or more ligands on the atom, one search alone can miss a far lower form. ", "Molecules and crystals passed our check of the changes between like cases, against measured or tabulated enthalpies, which include the vibrations that these energies lack. r²SCAN+rVV10's mean errors, with their shares of the enthalpies' mean size, were 0.17 eV (5%) for 19 sublimations of halides, 0.10 eV (9%) for 13 gaseous dimers and adducts, 0.31 eV (33%) for 9 gas reactions that each exchange two to four F for Cl (half of it from InF₃ alone) and 0.33 eV (35%) for 4 reactions that form gaseous acetylacetonates. In the first two groups its values mostly lie above the enthalpies. On r²SCAN+rVV10's structures the four shares were 4, 8, 50 and 52% in HSE06-D3(BJ); 11, 10, 39 and 46% in rev-vdW-DF2; 43, 42, 41 and 53% in RPBE; 4, 5, 35 and 24% in ωB97M-V.", "Energies are electronic ones, extrapolated to no smearing, with no zero-point, thermal or entropy terms and no spin–orbit coupling. They hold for this slab and coverage, and the slab's size wasn't varied for this case.", "These are differences between minima. No barrier was calculated, nor any decomposition of the ligands, and each gas is the one written molecule, though some would condense or form larger ones.", "A conversion counts from the free reagent and the bare surface, so it includes the binding of all that stays. The merely adsorbed reagent may lie far lower, so a negative value doesn't show that the oxide is etched."], "doubts": ["r²SCAN+rVV10 makes CuO's cell 10% shorter along a and 14% longer along b than measured (Crystallography Open Database, 7212242), and the slab has that lattice.", "Some of these results are doubtful; see the notes after them."], "values": [{"quantity": "energy of the conversion", "definition": "[the starting surface] + Al(CH₃)₃ → [the surface with 1 Al in place of its Cu atom, and 1 CH₃ adsorbed] + Cu(CH₃)₂", "eV": {"r²SCAN+rVV10": -1.25, "HSE06-D3(BJ)": -1.3, "rev-vdW-DF2": -0.93, "RPBE": -0.69}, "agreement": "The 3 methods with dispersion agree on the sign, and span 0.37 eV, or 30% of r²SCAN+rVV10's value. RPBE, without dispersion, has the same sign as r²SCAN+rVV10."}], "notes": ["In the search for the surface with 1 Al in place of its Cu atom, and 1 CH₃ adsorbed, the learned potential met a form 0.62 eV below its own lowest, in which a ligand broke up or bonded to another atom than a metal's, and which DFT didn't calculate. That form was passed over, so the state may be metastable.", "In RPBE and rev-vdW-DF2 a slab has next to no gap where r²SCAN+rVV10 gives it one, so those values are less sure.", "rev-vdW-DF2's values are less sure, since the program warned of the starting surface and the surface with 1 Al in place of its Cu atom, and 1 CH₃ adsorbed (changed order, unconfirmed state, lower energy magnetic state).", "In rev-vdW-DF2 the atoms' moments differ much from r²SCAN+rVV10's in the starting surface and the surface with 1 Al in place of its Cu atom, and 1 CH₃ adsorbed.", "RPBE's values are less sure, since the program warned of the starting surface and the surface with 1 Al in place of its Cu atom, and 1 CH₃ adsorbed (changed order, lower energy magnetic state, unconfirmed state).", "In RPBE the atoms' moments differ much from r²SCAN+rVV10's in the starting surface and the surface with 1 Al in place of its Cu atom, and 1 CH₃ adsorbed."], "states": {"about": "All of these are r²SCAN+rVV10's, unless a key names another method. An atom's number is its place in the cell, and a bonded neighbour is any atom within about 1.3 times the sum of the covalent radii. Atoms' moments are Hirshfeld's. A slab's gap and edges are those of the whole thin slab at its k-points, surface states and underside included, so they aren't the material's own. Those points omit Γ, so they can overstate even the slab's gap, and serve only to compare states. Where a molecule has no bound empty level, its LUMO is a state of its box. The dipole is the whole cell's, and is positive where its positive end is on top. Numbers differ from state to state. Positions are those of the reacting atom, its ligands and their bonded neighbours, or of the atoms around a vacancy, with the vacuum along +z.", "each": [{"state": "the starting surface", "formula": "Cu₆₄O₆₄", "bonded_neighbours_Å": {"Cu60": "O120 1.81, O112 1.90, O100 1.93"}, "bonds_that_tie_it_to_the_surface_Å": {"Cu60": [1.81, 1.9, 1.93]}, "bader_charges_e": {"Cu60": 0.99}, "moments_muB": {"cell": 0.0, "Cu60": 0.51, "sizes on the other Cu": "0.51 to 0.57"}, "gap_eV": {"r²SCAN+rVV10": 0.4, "HSE06-D3(BJ)": 2.13}, "band_edges_from_the_vacuum_eV": {"r²SCAN+rVV10": {"highest_filled": -5.41, "lowest_empty": -5.01}, "HSE06-D3(BJ)": {"highest_filled": -6.24, "lowest_empty": -4.11}}, "dipole_e_Å": 0.0, "positions_Å": "Cu60 -0.82 9.62 13.59; O100 -0.86 9.41 11.67; O112 -0.52 11.47 13.26; O120 -1.07 7.91 14.11"}, {"state": "Al(CH₃)₃", "formula": "AlC₃H₉", "bonded_neighbours_Å": {"Al1": "C2 1.95, C10 1.95, C6 1.95"}, "bader_charges_e": {"Al1": 2.35, "C10": -0.75}}, {"state": "the surface with 1 Al in place of its Cu atom, and 1 CH₃ adsorbed", "formula": "AlCu₆₃CH₃O₆₄", "other_starts_relaxed_by_dft_lie_higher_by_eV": [0.02, 0.1], "bonded_neighbours_Å": {"Al128": "O119 1.74, O111 1.80, O99 1.81, O89 1.89, Cu45 2.76"}, "bonds_that_tie_it_to_the_surface_Å": {"Al128": [1.74, 1.8, 1.81, 1.89]}, "ligands'_bonds_to_metal_atoms_Å": ["CH₃: C129–Cu61 1.91"], "bader_charges_e": {"Al128": 2.53, "C129": -0.15, "sum over the ligands": -0.05}, "moments_muB": {"cell": -1.0, "Al128": -0.01, "sizes on the other Cu": "0.01 to 0.59"}, "gap_eV": {"r²SCAN+rVV10": 0.25, "HSE06-D3(BJ)": 1.4}, "band_edges_from_the_vacuum_eV": {"r²SCAN+rVV10": {"highest_filled": -5.17, "lowest_empty": -4.92}, "HSE06-D3(BJ)": {"highest_filled": -5.57, "lowest_empty": -4.17}}, "dipole_e_Å": 0.08, "positions_Å": "Cu45 -4.29 9.74 13.82; Cu61 1.74 9.69 13.61; O89 -3.16 9.46 11.89; O99 -0.61 9.38 11.57; O111 -1.15 11.33 13.20; O119 -1.50 8.12 13.91; Al128 -1.65 9.61 13.02; C129 1.34 9.99 15.45; H130 2.03 9.36 16.00; H131 1.48 11.05 15.65; H132 0.31 9.67 15.58"}, {"state": "Cu(CH₃)₂", "formula": "CuC₂H₆", "bonded_neighbours_Å": {"Cu1": "C2 1.91, C6 1.91"}, "bader_charges_e": {"Cu1": 0.49, "C2": -0.26, "C6": -0.26}, "moments_muB": {"molecule": 1.0, "Cu1": 0.46, "C2": 0.21, "C6": 0.21}, "homo_lumo_gap_eV": {"r²SCAN+rVV10": 1.37, "HSE06-D3(BJ)": 2.63}, "positions_Å": "Cu1 7.99 8.68 7.42; C2 7.04 9.84 8.61; H3 7.73 10.23 9.35; H4 6.64 10.64 7.97; H5 6.23 9.28 9.08; C6 8.96 7.06 7.61; H7 9.34 6.83 6.61; H8 9.78 7.20 8.32; H9 8.28 6.27 7.96"}]}, "notes_on_the_results": {"doubts": ["In the surface with 1 Al in place of its Cu atom, and 1 CH₃ adsorbed, the moment of Cu61 (now -0.0 μB) has changed size, so electrons have moved or paired, which the equation doesn't show."]}, "run_times": ["r²SCAN+rVV10 relaxation in our DFT code, with the learned potential PET-MAD choosing the steps, 4 runs (128 to 132 atoms): 198 to 825 s each on 32 vCPUs (AMD EPYC, Intel Xeon).", "r²SCAN+rVV10 single point in our DFT code, with a search for lower electronic states, 4 runs (128 to 132 atoms): 368 to 452 s each on 32 vCPUs (AMD EPYC).", "search for low forms with the learned potential PET-MAD and D3(BJ), 4 runs (129 to 132 atoms): 1,378 to 3,475 s each on 16 vCPUs (AMD EPYC, Intel Xeon).", "search for low forms with the learned potential PET-MAD and D3(BJ) (128 atoms): 2,122 s on 32 vCPUs (AMD EPYC).", "rev-vdW-DF2 single point in our DFT code, with a search for lower electronic states, 2 runs (128 to 132 atoms): 1,757 to 2,300 s each on 32 vCPUs (AMD EPYC).", "RPBE single point in our DFT code, with a search for lower electronic states, 2 runs (128 to 132 atoms): 2,203 to 3,452 s each on 32 vCPUs (AMD EPYC).", "HSE06-D3(BJ) single point in our DFT code, with a search for lower electronic states (128 atoms): 51 s on one H100.", "search for a molecule's low forms with the learned potential OrbMol-v2, 2 runs (9 to 13 atoms): 18 to 19 s each on 8 vCPUs (AMD EPYC).", "r²SCAN+rVV10 relaxation of a molecule in our DFT code, with the learned potential OrbMol-v2 choosing the steps, 2 runs (9 to 13 atoms): 20 to 118 s each on 16 vCPUs (AMD EPYC).", "r²SCAN+rVV10 single point of a molecule in our DFT code, with a search for lower electronic states, 2 runs (9 to 13 atoms): 50 to 114 s each on 8 vCPUs (AMD EPYC).", "rev-vdW-DF2 single point of a molecule in our DFT code, with a search for lower electronic states, 2 runs (9 to 13 atoms): 33 to 64 s each on 8 vCPUs (AMD EPYC).", "RPBE single point of a molecule in our DFT code, with a search for lower electronic states, 2 runs (9 to 13 atoms): 19 to 40 s each on 8 vCPUs (AMD EPYC).", "HSE06-D3(BJ) single point of a molecule in our DFT code, with a search for lower electronic states (13 atoms): 41 s on 8 vCPUs (AMD EPYC).", "a run of our DFT code that needed more memory (13 atoms): 31 s on 8 vCPUs (AMD EPYC).", "ωB97M-V single point of a molecule in our DFT code, with a search for lower electronic states, 2 runs (9 to 13 atoms): 19 to 25 s each on one H200.", "anneals by molecular dynamics, and relaxations with a learned potential, and not DFT (132 atoms): 121 s on one shared H100.", "HSE06-D3(BJ) single point in our DFT code, with a search for lower electronic states (132 atoms): 74 s on one H200.", "HSE06-D3(BJ) single point of a molecule in our DFT code, with a search for lower electronic states (9 atoms): 11 s on one H200."]}